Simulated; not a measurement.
{"formula": "AlSb", "space_group": "P6_3mc", "property": "point defect", "of": {"defect": "interstitial H"}, "method": {"name": "r²SCAN+rVV10 supercell at one k-point, searched from several starting structures in PBEsol, corrected for its size, and set against HSE06's band edges", "program": "VASP 6.6.1, with our DFT code for the band edges and the permittivity, and pydefect 0.10.1 for the correction", "known_error": "Hydrogen's levels were 0.07 eV from measured ones on average in eight semiconductors; formation energies were 0.5 eV off for Schottky and Frenkel pairs, nearly all in halides, and a like calculation of neutral oxygen vacancies was 0.8 eV off."}, "notes": ["Charges from +1 to −1 were calculated, in a supercell of 48 atoms whose images lie 11.2 Å apart. There, at one mean-value k-point, away from Γ, VASP relaxed eleven defect structures with PBEsol, and then, with r²SCAN+rVV10, the best at each charge that the defect held. A relaxation stops, often at its first step in the second functional, once it is predicted to gain under 4 meV more in the first or 8 meV in the second, and that gain is counted. One that runs out of steps may have up to 50 meV left. The size correction (after Kumagai and Oba) uses a static permittivity of 11.1 to 11.7 by axis.", "H₂ is taken as no richer than at 1000 K and 1 bar, and all else is at 0 K.", "Only the nearest neighbours are listed, so longer bonds may be left out.", "The remaining notes are on the crystal's structure and ground state.", "The gap in r²SCAN+rVV10 is typically 20 to 30% too narrow, by our tests.", "With spin–orbit coupling a gap in r²SCAN+rVV10 is usually too narrow, so it needn't be nearer the real one than the gap without."], "values": {"host_band_gap_eV": 1.64, "stable_charges": [1, -1], "transition_levels": [{"charges": "+1/-1", "above_valence_band_eV": 0.42, "below_conduction_band_eV": 1.22}], "formation_energy_with_fermi_level_at_valence_band_top_eV": {"+1": 1.52, "-1": 2.37}, "formation_energy_with_fermi_level_in_mid_gap_eV": 1.55, "growth_for_these_energies": {"favours_the_defect": "most", "chemical_potentials_from_elements_at_0_K_eV": {"H": -0.71}, "in_equilibrium_with": ["H₂ gas at 1000 K and 1 bar"]}}, "structure": {"cell": {"a": 4.339, "c": 7.156}, "sites": [["Al", "2b", "1/3", "2/3", 0], ["Sb", "2b", "1/3", "2/3", 0.3736]], "relaxed_in": "r²SCAN+rVV10", "starting_structure": "a calculated one from the Materials Project"}, "ground_state": {"method": "r²SCAN+rVV10", "program": "our DFT code", "energy_above_hull_meV_per_atom": 7, "magnetic_order": "none"}, "notes_on_the_results": {"notes": ["Aligned by the mean electrostatic potential, HSE06's valence-band top lies 0.20 eV below r²SCAN+rVV10's, and its conduction-band bottom 0.05 eV above r²SCAN+rVV10's, whose gap is 1.39 eV with the supercell's settings. These values leave out spin–orbit coupling, which narrows the ground state's gap by 0.22 eV. Unless it is said below, a deep level stays put while those edges move, so its depth changes by that edge's shift.", "The level (+1/−1) takes more than one electron at once (negative U), and there the charge 0 lies 0.37 eV higher by a hydrogen-like estimate.", "At a charge of +1, it has 1 Al at 1.75 Å and 1 Sb at 1.79 Å. At a charge of −1, it has 2 Al at 1.80 to 1.83 Å.", "The remaining notes are on the crystal's structure and ground state.", "The crystal lies 7 meV per atom above another structure of this formula, a measured one (COD 9008832) in space group F-43m."]}, "run_times": {"this_property": ["Our DFT code, r²SCAN single point, 2 runs (4 atoms): 5 s (108 k-points) and 6 s (486 k-points) on 4 vCPUs (AMD EPYC).", "Our DFT code, r²SCAN single point with band energies, 3 runs (4 atoms): from 5 s (108 k-points, bands at 23 k-points) to 9 s (196 k-points, bands at 4 k-points) on 4 vCPUs, summing to 22 s.", "Our DFT code, HSE06 single point with band energies (4 atoms, 144 k-points, bands at 1 k-point): 10 s on 16 vCPUs (AMD EPYC).", "Our DFT code, r²SCAN DFPT Γ-point phonons, permittivity and Born charges with their ground state (4 atoms, 245 k-points, 600-point k-mesh for the density and further k-points of its own for the field's response): 1.9 min on 4 vCPUs (Intel Xeon).", "pydefect, finite-size charge corrections, 11 runs: 2 to 3 s each on 4 vCPUs (AMD EPYC), summing to 25 s.", "Its runs, timed or not, include those on the perfect crystal, and any on an element, but not those behind its hull of competing phases."]}}